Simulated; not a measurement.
{"material": "Pd(001) on ReB₂(10−10) (rhenium diboride structure)", "family": "metal films on ceramics with which they would react", "design": {"metal": "Pd(001)", "substrate": "ReB2(10-10)"}, "interface": "Pd(001) on ReB₂(10−10) (rhenium diboride structure)", "metal_structure": "fcc", "model": "A clean film on a clean face, at 0 K. It is strained to a common cell with at least six of its atoms to a layer, and never to a smaller one or a multiple of that, even where the two lattices match, so it usually meets the face at many different sites. The work of adhesion is the work to part them, or twice the metal's surface energy if that is less. The contact angle follows from it by the Young–Dupré equation.", "method": "r²SCAN+rVV10 with PAW at 450 eV, in the DFT code. The learned potential PET-MAD searched for the face's reconstruction and the film's placing, and DFT relaxed the lowest that it found, with the ceramic's lower half held and the film's outer layers rigid. There is no dipole correction. Each material's crystal and surface energy, and an insulator's band edges, were calculated once beforehand, and aren't among this design's timed runs.", "check_against_measurements": {"summary": "This method failed its check. On 45 pairs that would react, changes in the work of adhesion were 1.3 J/m² from those of liquid drops, mostly read at second hand, where 0.45 was allowed and predicting none gives 0.94. Under half of the large changes had the right sign. The drops' works were divided by 0.78, for temperature. A real drop lies on the products of its reaction, while this film lies on the unreacted crystal. The angle was not scored, and the height and any barrier are unchecked.", "properties": {}}, "work_of_adhesion_J_per_m2": 4.2, "work_to_part_J_per_m2": 4.71, "work_to_part_before_sides_relax_J_per_m2": 5.05, "work_to_part_by_PET_MAD_J_per_m2": 4.02, "given_back_as_sides_relax_J_per_m2": {"film": 0.14, "ceramic": 0.2}, "contact_angle_degrees": 0, "metal_surface_energy_J_per_m2": 2.1, "ceramic_surface_energy_mean_of_both_faces_J_per_m2": 3.74, "first_layer_above_highest_ceramic_atom_angstrom": 1.88, "first_layer_to_nearest_ceramic_atom": {"Pd–Re": {"least_angstrom": 2.57, "mean_angstrom": 2.74, "film_atoms": 9, "film_atoms_near_the_least": 7, "near_means_within_angstrom": 0.35}, "Pd–B": {"least_angstrom": 2.06, "mean_angstrom": 2.36, "film_atoms": 9, "film_atoms_near_the_least": 7, "near_means_within_angstrom": 0.35}}, "in_the_top_angstrom_of_a_cell_of_the_bare_face": "2 Re and 4 B", "area_angstrom2": 64.8, "film_principal_strains": [0.0054, -0.0541], "angle_as_laid_between_film_shortest_in_plane_bond_and_face_shortest_repeat_degrees": 17.8, "k_mesh": [4, 3, 1], "crystals": ["ReB₂ is indexed in P63/mmc, with a = 2.897 Å, c = 7.457 Å, as DFT relaxed it. It started from the Crystallography Open Database's entry 2310090, which PET-MAD relaxed first."], "structure_relaxed_by_PET_MAD": {"cell_angstrom": [[2.897, 7.457, 0.0], [-8.692, 0.0, 0.0], [0.0, 0.0, 27.22]], "elements": ["Re", "Re", "Re", "B", "B", "B", "B", "B", "B", "Re", "Re", "Re", "B", "B", "B", "B", "B", "B", "Re", "Re", "Re", "B", "B", "B", "B", "B", "B", "Re", "Re", "Re", "B", "B", "B", "B", "B", "B", "Re", "Re", "Re", "B", "B", "B", "B", "B", "B", "Re", "Re", "Re", "B", "B", "B", "B", "B", "B", "Re", "Re", "Re", "B", "B", "B", "B", "B", "B", "Re", "Re", "Re", "B", "B", "B", "B", "B", "B", "Pd", "Pd", "Pd", "Pd", "Pd", "Pd", "Pd", "Pd", "Pd", "Pd", "Pd", "Pd", "Pd", "Pd", "Pd", "Pd", "Pd", "Pd", "Pd", "Pd", "Pd", "Pd", "Pd", "Pd", "Pd", "Pd", "Pd", "Pd", "Pd", "Pd", "Pd", "Pd", "Pd", "Pd", "Pd", "Pd"], "positions_angstrom": [[-5.793, 1.864, 5.502], [-2.896, 1.864, 5.502], [0.001, 1.864, 5.502], [-5.793, 4.072, 5.5], [-2.896, 4.072, 5.5], [0.002, 4.072, 5.5], [-5.793, 7.113, 5.502], [-2.896, 7.113, 5.502], [0.001, 7.113, 5.502], [-4.345, 5.592, 6.213], [-1.448, 5.592, 6.213], [1.45, 5.592, 6.213], [-4.345, 3.374, 6.113], [-1.447, 3.374, 6.113], [-7.242, 3.374, 6.113], [-4.345, 0.354, 6.113], [-1.447, 0.354, 6.113], [-7.242, 0.354, 6.113], [-4.346, 1.864, 7.865], [-1.448, 1.864, 7.865], [-7.243, 1.864, 7.865], [-4.346, 4.079, 7.872], [-1.448, 4.079, 7.872], [1.449, 4.079, 7.872], [-4.346, 7.106, 7.872], [-1.448, 7.106, 7.872], [1.449, 7.106, 7.872], [-5.794, 5.593, 8.704], [-2.897, 5.593, 8.704], [-0.0, 5.593, 8.704], [-5.794, 3.37, 8.704], [-2.897, 3.37, 8.704], [0.0, 3.37, 8.704], [-5.794, 0.358, 8.704], [-2.897, 0.358, 8.704], [0.0, 0.358, 8.704], [-5.793, 1.862, 10.398], [-2.896, 1.861, 10.399], [0.002, 1.863, 10.4], [-5.788, 4.084, 10.383], [-2.901, 4.082, 10.386], [0.003, 4.085, 10.384], [-5.79, 7.102, 10.386], [-2.903, 7.1, 10.383], [-0.002, 7.099, 10.384], [-4.345, 5.59, 11.237], [-1.457, 5.586, 11.219], [1.46, 5.592, 11.218], [-4.346, 3.368, 11.229], [-1.448, 3.367, 11.219], [-7.237, 3.372, 11.22], [-4.351, 0.353, 11.218], [-1.449, 0.36, 11.218], [-7.242, 0.358, 11.229], [-4.35, 1.851, 12.888], [-1.446, 1.86, 12.903], [-7.233, 1.868, 12.889], [-4.342, 4.069, 12.926], [-1.437, 4.079, 12.901], [1.483, 4.081, 12.905], [-4.35, 7.11, 12.926], [-1.483, 7.099, 12.905], [1.438, 7.102, 12.898], [-5.793, 5.608, 13.664], [-2.898, 5.564, 13.664], [0.001, 5.588, 13.592], [-5.782, 3.375, 13.743], [-2.896, 3.366, 13.683], [0.024, 3.394, 13.652], [-5.81, 0.344, 13.748], [-2.921, 0.326, 13.646], [-0.004, 0.353, 13.689], [-6.554, 7.397, 15.656], [-3.895, 6.865, 15.711], [-9.897, 6.249, 15.79], [-7.484, 4.895, 15.785], [-4.788, 4.299, 15.706], [-10.826, 3.748, 15.647], [-8.483, 2.381, 15.451], [-2.891, 9.312, 15.371], [-8.893, 8.759, 15.459], [-7.242, 9.307, 17.667], [-4.73, 8.436, 17.714], [-2.128, 7.781, 17.722], [-8.228, 6.852, 17.762], [-5.661, 5.921, 17.751], [-3.032, 5.227, 17.749], [-9.153, 4.304, 17.761], [-6.564, 3.37, 17.721], [-3.964, 2.716, 17.711], [-6.44, 7.646, 19.774], [-3.865, 6.817, 19.774], [-9.982, 5.989, 19.774], [-7.406, 5.16, 19.774], [-4.831, 4.332, 19.774], [-10.947, 3.503, 19.774], [-8.372, 2.674, 19.774], [-2.899, 9.303, 19.774], [-9.016, 8.474, 19.774], [-7.245, 9.303, 21.72], [-4.67, 8.474, 21.72], [-2.095, 7.646, 21.72], [-8.211, 6.817, 21.72], [-5.636, 5.989, 21.72], [-3.06, 5.16, 21.72], [-9.177, 4.332, 21.72], [-6.601, 3.503, 21.72], [-4.026, 2.674, 21.72]]}, "structure_relaxed_by_DFT": {"cell_angstrom": [[2.897, 7.457, 0.0], [-8.692, 0.0, 0.0], [0.0, 0.0, 27.22]], "elements": ["Re", "Re", "Re", "B", "B", "B", "B", "B", "B", "Re", "Re", "Re", "B", "B", "B", "B", "B", "B", "Re", "Re", "Re", "B", "B", "B", "B", "B", "B", "Re", "Re", "Re", "B", "B", "B", "B", "B", "B", "Re", "Re", "Re", "B", "B", "B", "B", "B", "B", "Re", "Re", "Re", "B", "B", "B", "B", "B", "B", "Re", "Re", "Re", "B", "B", "B", "B", "B", "B", "Re", "Re", "Re", "B", "B", "B", "B", "B", "B", "Pd", "Pd", "Pd", "Pd", "Pd", "Pd", "Pd", "Pd", "Pd", "Pd", "Pd", "Pd", "Pd", "Pd", "Pd", "Pd", "Pd", "Pd", "Pd", "Pd", "Pd", "Pd", "Pd", "Pd", "Pd", "Pd", "Pd", "Pd", "Pd", "Pd", "Pd", "Pd", "Pd", "Pd", "Pd", "Pd"], "positions_angstrom": [[-5.793, 1.864, 5.502], [-2.896, 1.864, 5.502], [0.001, 1.864, 5.502], [-5.793, 4.072, 5.5], [-2.896, 4.072, 5.5], [0.002, 4.072, 5.5], [-5.793, 7.113, 5.502], [-2.896, 7.113, 5.502], [0.001, 7.113, 5.502], [-4.345, 5.592, 6.213], [-1.448, 5.592, 6.213], [1.45, 5.592, 6.213], [-4.345, 3.374, 6.113], [-1.447, 3.374, 6.113], [-7.242, 3.374, 6.113], [-4.345, 0.354, 6.113], [-1.447, 0.354, 6.113], [-7.242, 0.354, 6.113], [-4.346, 1.864, 7.865], [-1.448, 1.864, 7.865], [-7.243, 1.864, 7.865], [-4.346, 4.079, 7.872], [-1.448, 4.079, 7.872], [1.449, 4.079, 7.872], [-4.346, 7.106, 7.872], [-1.448, 7.106, 7.872], [1.449, 7.106, 7.872], [-5.794, 5.593, 8.704], [-2.897, 5.593, 8.704], [0.0, 5.593, 8.704], [-5.794, 3.37, 8.704], [-2.897, 3.37, 8.704], [0.0, 3.37, 8.704], [-5.794, 0.358, 8.704], [-2.897, 0.358, 8.704], [0.0, 0.358, 8.704], [-5.794, 1.865, 10.41], [-2.898, 1.864, 10.412], [0.001, 1.866, 10.412], [-5.789, 4.089, 10.382], [-2.9, 4.088, 10.383], [0.004, 4.09, 10.382], [-5.79, 7.099, 10.383], [-2.902, 7.098, 10.382], [-0.002, 7.097, 10.382], [-4.346, 5.594, 11.234], [-1.454, 5.593, 11.218], [1.457, 5.596, 11.218], [-4.346, 3.373, 11.229], [-1.447, 3.373, 11.213], [-7.235, 3.378, 11.221], [-4.352, 0.354, 11.22], [-1.447, 0.359, 11.213], [-7.241, 0.357, 11.229], [-4.354, 1.858, 12.879], [-1.447, 1.868, 12.879], [-7.234, 1.874, 12.878], [-4.348, 4.089, 12.924], [-1.437, 4.096, 12.899], [1.483, 4.096, 12.914], [-4.342, 7.1, 12.925], [-1.481, 7.093, 12.913], [1.445, 7.097, 12.897], [-5.8, 5.621, 13.704], [-2.89, 5.567, 13.705], [0.003, 5.599, 13.638], [-5.774, 3.371, 13.75], [-2.892, 3.356, 13.661], [0.018, 3.393, 13.632], [-5.813, 0.36, 13.745], [-2.91, 0.344, 13.625], [-0.001, 0.38, 13.672], [-6.507, 7.48, 15.638], [-3.888, 6.873, 15.727], [-9.948, 6.166, 15.816], [-7.457, 4.964, 15.807], [-4.818, 4.299, 15.727], [-10.904, 3.656, 15.636], [-8.473, 2.481, 15.468], [-2.9, 9.314, 15.349], [-8.935, 8.648, 15.487], [-7.249, 9.301, 17.654], [-4.714, 8.474, 17.704], [-2.129, 7.755, 17.718], [-8.231, 6.846, 17.742], [-5.654, 5.967, 17.746], [-3.046, 5.19, 17.744], [-9.165, 4.295, 17.741], [-6.569, 3.404, 17.722], [-3.987, 2.686, 17.704], [-6.441, 7.649, 19.753], [-3.865, 6.82, 19.753], [-9.982, 5.992, 19.753], [-7.406, 5.163, 19.753], [-4.831, 4.334, 19.753], [-10.947, 3.506, 19.753], [-8.372, 2.677, 19.753], [-2.9, 9.306, 19.753], [-9.016, 8.477, 19.753], [-7.245, 9.306, 21.699], [-4.67, 8.477, 21.699], [-2.095, 7.649, 21.699], [-8.211, 6.82, 21.699], [-5.636, 5.992, 21.699], [-3.06, 5.163, 21.699], [-9.177, 4.334, 21.699], [-6.602, 3.506, 21.699], [-4.026, 2.677, 21.699]]}, "work_of_adhesion_is_capped": "The calculated work to part is larger than the metal's own work of cohesion, so the work of adhesion is the latter. The work to part is the interface's, and a margin of under about 0.1 J/m² doesn't settle which would break first.", "notes_on_the_results": {"warnings": ["By PET-MAD's energies of known phases, these two would react, by 0.08 eV an atom. This is their contact before any new phase has grown."]}, "run_times": ["search of a film's placings with PET-MAD (108 atoms): 87 s on 16 vCPUs (AMD EPYC).", "r²SCAN+rVV10 relaxation of a slab, 5 runs (36 to 108 atoms): 31 to 427 s each on 16 vCPUs (AMD EPYC, Intel Xeon)."]}